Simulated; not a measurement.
{"title": "Diffusion of Cr through AuAl₂, by Al vacancies", "series": ["Cr in intermetallic compounds, on a host atom's site", "Guests in AuAl₂, on the Al site"], "method": "Plane-wave PAW DFT in our DFT code, in a neutral periodic cell of the ideal crystal, of fixed size, at 0 K, with no zero-point energy or spin–orbit coupling. The learned potential PET-MAD-S 1.6 proposed starting structures, and gives none of the values. r²SCAN relaxed them with quicker settings: a 2×2×2 k-mesh, a smearing of 0.2 eV, coarser grids, larger cores for a host's late metals, and plane waves that fade out around 390 eV. r²SCAN's energies are single points at those structures, on a 6×6×6 mesh (interpolated from a coarser one) with that cutoff at 510 eV and a search for lower electronic and magnetic states, and are extrapolated from a smearing of 0.1 eV to none. PBEsol, RPBE and optB86b-vdW gave single points on the coarse mesh, with spin only where r²SCAN has moments and with those structures stretched to each one's own lattice, and take r²SCAN's correction for the mesh.", "search": "The potential found 20 forms and tried 91 paths between them. r²SCAN then made 19 relaxations, screened the saddles that could matter by single points, and made 14 climbing-image elastic bands, from bent starts. No saddle's vibrations were calculated. The search allows one vacancy, within 5.5 Å of the guest, and at most one host atom on a wrong site, so it leaves out clusters of vacancies. This is diffusion through the perfect lattice, while in a real film grain boundaries are often much faster.", "definitions": "The migration barrier is the highest saddle of the lowest path found on which the guest can travel without end, over the defect's lowest form. The pair has to travel as a whole, so the vacancy must also get round the guest, or leave it and come back. A binding energy is positive where the two attract. The activation energies are the highest saddle over the lone guest on its site, with and without the cost of making the vacancy, and hold at low temperature while few guests are paired. But where a vacancy costs less than the binding energy, most guests on these sites are paired in equilibrium, so the one with equilibrium vacancies counts from the pair, and equals the migration barrier. Clusters aren't allowed for. A guest that prefers another sort of site has to pay that difference too. A removed host atom goes to a reservoir at either of two limits. Each is where the host meets that pure element (face-centred cubic Au; face-centred cubic Al) or, if that comes first, where the other element's vacancies cost nothing. Each method has its own limits, which are named as in r²SCAN. These are outer bounds, which ignore antisites, the host's other compounds and any that the guest would form. A relaxation volume is by how much the defect would swell a free crystal, and directions are on the conventional cell's three axes.", "known_errors": "Against measurements, the main method's activation energies with equilibrium vacancies, taken at a pure element's chemical potential or midway between the two and not at these records' narrower limits, were 51% off on average (2.25 eV, and at worst 101% too high, for Mo in MoSi₂) for 10 cases in TiC, ZrC, NbC, NiAl, MoSi₂, TiSi₂, CoSi₂ and TiN, and 9 were too high. That misses our mark for the values. The other functionals erred alike. The cell's size and the search's limits explain a part. The rest, which wasn't tested, is probably that real samples are off stoichiometry, and diffuse by clusters of defects or along boundaries. So diffusion in a real film may be many decades faster. The barrier wasn't checked apart from the other terms. In tests, a final mesh 1.6 times as dense moved 9 barriers by 0.01 eV on average (0.4% of their size, and 0.03 eV at most), and 21 vacancies' formation energies by 0.03 eV on average (1.4% of their size, and 0.13 eV at most). Cells of twice the size moved 14 barriers by 0.09 eV on average (3.0% of their size, and 0.39 eV at most), and 12 vacancies' formation energies by 0.07 eV on average (2.3% of their size, and 0.29 eV at most). VASP in our DFT code's place moved 7 barriers by 0.01 eV on average (0.3% of their size, and 0.02 eV at most), and 4 vacancies' formation energies by 0.01 eV on average (0.3% of their size, and 0.02 eV at most). The search can miss a lower path or form. Of 53 routes that a test searched again, twice as hard and with other potentials, 4 ended with a saddle or a resting form over 0.1 eV lower, and 2 with one that much higher, by up to 23% of the barrier. Binding energies are less sure in proportion. The denser mesh moved 7 of them by 0.03 eV on average (9% of their size, and 0.06 eV at most), and the larger cells moved 10 by 0.04 eV (10%, and 0.14 eV at most).", "host": {"name": "AuAl₂", "structure": "fluorite", "space_group": "Fm-3m (225)", "r²SCAN lattice constants, Å": [6.012, 6.012, 6.012], "r²SCAN bulk modulus, GPa": 118, "supercell": "96 sites, at least 12.02 Å from their images", "formation energy, eV per atom": {"r²SCAN": -0.48, "PBEsol": -0.45, "RPBE": -0.42, "optB86b-vdW": -0.44}, "r²SCAN mean Bader charges, e": {"Au": -3.81, "Al": 1.9}, "r²SCAN chemical potentials, in eV from the pure elements'": {"Au-rich": {"Au": 0.0, "Al": -0.73}, "Al-rich": {"Au": -1.45, "Al": 0.0}}}, "values": {"migration barrier, eV": {"r²SCAN": 1.08, "PBEsol": 1.08, "RPBE": 0.94, "optB86b-vdW": 1.04}, "vacancy's formation energy, eV": {"against pure Al": {"r²SCAN": 1.9, "PBEsol": 1.92, "RPBE": 1.49, "optB86b-vdW": 1.74}, "Au-rich": {"r²SCAN": 1.18, "PBEsol": 1.24, "RPBE": 0.86, "optB86b-vdW": 1.08}, "Al-rich": {"r²SCAN": 1.9, "PBEsol": 1.92, "RPBE": 1.49, "optB86b-vdW": 1.74}}, "activation energy with equilibrium vacancies, eV": {"Au-rich": {"r²SCAN": 2.25, "PBEsol": 2.19, "RPBE": 1.7, "optB86b-vdW": 2.07}, "Al-rich": {"r²SCAN": 2.97, "PBEsol": 2.87, "RPBE": 2.33, "optB86b-vdW": 2.73}}, "binding energy of the lowest pair, eV": {"r²SCAN": 0.01, "PBEsol": 0.13, "RPBE": 0.1, "optB86b-vdW": 0.05}, "activation energy at a fixed concentration of vacancies, eV": {"r²SCAN": 1.07, "PBEsol": 0.95, "RPBE": 0.84, "optB86b-vdW": 0.99}, "r²SCAN binding energy of a pair 5.21 Å apart, partly with the quicker settings, eV": -0.11, "the path's highest hop that moves the guest": {"in which": "the guest moves 2.52 Å", "its top over the lowest pair, eV": {"r²SCAN": 1.08, "PBEsol": 1.2, "RPBE": 1.01, "optB86b-vdW": 1.08}}, "directions": "That barrier is for travel in all three dimensions.", "agreement": "r²SCAN, PBEsol, RPBE and optB86b-vdW put the migration barrier from 0.94 to 1.08 eV, a spread of 13% of r²SCAN's value."}, "rates": {"about": "Each is log₁₀ of a rate in s⁻¹, as ν exp(−E/kT) with that functional's energy. ν is 4.1 THz, the frequency in a sine-shaped well of the limiting hop's r²SCAN height, length and mass. That leaves out the entropy and the number of equivalent hops, which can add two or more decades, and an error of 0.1 eV is 0.75 decades at 400 °C.", "one pair's passages over the highest saddle": {"100 °C": {"r²SCAN": -1.9, "PBEsol": -2.0, "RPBE": -0.1, "optB86b-vdW": -1.4}, "400 °C": {"r²SCAN": 4.6, "PBEsol": 4.5, "RPBE": 5.6, "optB86b-vdW": 4.8}, "800 °C": {"r²SCAN": 7.6, "PBEsol": 7.5, "RPBE": 8.2, "optB86b-vdW": 7.7}}}, "the lowest form, in r²SCAN": {"form": "The guest lies off the sites, 2.56 Å from the nearest. Empty sites: Al (2.6 Å from the guest), Al (2.6 Å from the guest).", "guest's nearest atoms' distances, Å": {"Al": [2.66, 2.66, 2.72, 2.72, 2.73, 2.73], "Au": [2.85, 2.97, 2.97, 2.97, 2.97, 3.06]}, "guest's Bader charge, e": 0.62, "guest's Bader volume, Å³": 13.2, "guest's moment, μB": 3.37, "relaxation volume, Å³": -3.8, "atoms around the guest (x y z from it, Å)": "Al 1.55 -1.56 1.50; Al -1.56 1.55 1.50; Al 1.54 -1.54 -1.64; Al -1.54 1.54 -1.64; Al 1.56 1.56 -1.60; Al -1.56 -1.56 -1.60; Au 0.00 0.00 2.85; Au -0.01 2.96 -0.07; Au 2.96 0.00 -0.07; Au -2.97 0.00 -0.07; Au 0.00 -2.97 -0.07; Au 0.00 0.00 -3.06"}, "the highest saddle, in r²SCAN": {"on a hop in which": "the guest moves 2.52 Å", "guest's nearest atoms' distances, Å": {"Au": [2.6, 2.62, 2.62], "Al": [2.63, 2.63, 2.64, 3.28, 3.28]}, "guest's Bader charge, e": 0.62, "guest's Bader volume, Å³": 15.3, "guest's moment, μB": 3.79, "relaxation volume, Å³": 4.5, "atoms around the guest (x y z from it, Å)": "Au -0.83 -0.84 2.32; Au -0.81 2.35 -0.83; Au 2.35 -0.81 -0.83; Al -2.39 0.78 0.78; Al 0.78 -2.39 0.78; Al 0.80 0.79 -2.39; Al -2.25 0.72 -2.27; Al 0.72 -2.26 -2.27"}, "path": {"about": "Energies here are r²SCAN's with the quicker settings, over form A, which is the lowest with the final ones. These hops can be repeated without end, and each round advances the guest by 3.01 Å along [0 1 0] on average.", "forms": {"A": {"energy, eV": 0.0, "form": "The guest lies off the sites, 2.56 Å from the nearest. Empty sites: Al (2.6 Å from the guest), Al (2.6 Å from the guest)."}, "B": {"energy, eV": 0.12, "form": "The guest is on a site of Al, 0.04 Å from its centre. Empty site: Al (4.2 Å from the guest)."}, "C": {"energy, eV": 0.13, "form": "The guest is on a site of Al, 0.1 Å from its centre. Empty site: Al (2.9 Å from the guest)."}}, "hops": [{"from": "A", "to": "B", "in which": "the guest moves 2.52 Å", "top, eV": 1.14}, {"from": "B", "to": "C", "in which": "an atom of Al moves 3.0 Å"}, {"from": "C", "to": "B", "in which": "an atom of Al moves 3.0 Å"}, {"from": "B", "to": "A", "in which": "the guest moves 2.52 Å", "top, eV": 1.14}]}, "run_times": ["r²SCAN relaxation of the perfect supercell, in our DFT code (96 atoms): 43 s on 16 vCPUs (AMD EPYC).", "r²SCAN single points at the full cutoff, on the fine mesh with a search for lower electronic states, and on the coarse mesh, in our DFT code, 8 runs (95 to 96 atoms): 23 to 32 s each on one H100.", "single points in PBEsol, RPBE, optB86b-vdW, in our DFT code, 4 runs (95 to 96 atoms): 10 to 88 s each on one H100.", "relaxations of a reference crystal or molecule in each functional, in our DFT code, 8 runs (1 to 3 atoms): 6 to 24 s each on 8 vCPUs (AMD EPYC, AMD EPYC 9755, Intel Xeon).", "a search for forms and paths with the learned potential PET-MAD-S 1.6, which only proposes structures (95 atoms): 666 s on 8 vCPUs (Intel Xeon).", "a stretch of the search for the lowest path, which is many r²SCAN relaxations and elastic bands, in our DFT code (95 atoms): 344 s on one H100.", "a search for single sites' forms with the learned potential PET-MAD-S 1.6, which only proposes structures, 2 runs (95 to 96 atoms): 61 to 202 s each on 4 vCPUs (AMD EPYC, Intel Xeon).", "r²SCAN relaxations of one site, in our DFT code, 2 runs (95 to 96 atoms): 123 to 172 s each on 8 vCPUs (AMD EPYC, AMD EPYC 9755)."]}